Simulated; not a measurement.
{"formula": "K3Mg2PuCl9", "space_group": "C2/m", "property": "relaxed structure and formation energy", "method": {"name": "r²SCAN+rVV10", "program": "dft", "known_error": "On compounds of Pa to Cm in our tests, with or without rVV10, it missed over 50 measured formation enthalpies by 0.07 to 0.08 eV per atom and 147 volumes by 2.2% on average."}, "notes": ["A learned potential took the relaxation's first steps, and DFT finished it. No distortion of lower symmetry was looked for, except any that an order of spins or orbitals brings, so the crystal may be unstable against one.", "The values with spin–orbit coupling rest on a further run, with no atom moved and the spins started along c. All the others leave it out. With Pa to Cm we haven't tested the coupling's effect on the formation energy against measurement, and it can differ much between functionals and between programs.", "The hull is built from a list of measured and predicted phases of these elements, in the same method. Most of those were relaxed by a learned potential and then loosely by DFT, which in a few left the potential's cell as it was.", "In our tests the cohesive energies of Th to Cm missed by up to 1 eV per atom.", "The density takes Pu's mass number as 244.", "A label such as K1 counts that element's sites, in the structure's order.", "The formation energy is relative to bcc K, hcp Mg, distorted δ-Pu (not its usual form, antiferromagnetic in r²SCAN+rVV10, unlike the real metal) and Cl₂ molecules.", "Our list of phases has no other structure of this formula, so none was compared.", "The moments on plutonium are the spins alone, without the orbital moment, which opposes the spin and is usually as large or larger. The real moments on plutonium, and their order, may be quite different, and in many such metals they vanish. With five 5f electrons plutonium's real moment is about 1 μB at most, and with six it is zero, so a larger spin here doesn't mean a larger real moment.", "Plutonium has no stable isotope, so this crystal is radioactive.", "r²SCAN+rVV10 can choose the wrong magnetic order, or give one to a crystal that really has none."], "caution": "Some of these results are doubtful; see the notes after them.", "values": {"formation_energy_eV_per_atom": -2.224, "energy_above_hull_meV_per_atom": 80, "cohesive_energy_eV_per_atom": 3.68, "band_gap_eV": 0.06, "gap_is_direct": true, "least_direct_gap_eV": 0.06, "density_g_per_cm3": 2.95, "volume_Å3_per_atom": 27.32, "magnetic_order": "ferromagnetic", "kind_of_order_is_decided_in_this_method": false, "net_moment_μB_per_formula_unit": 6.0, "formation_energy_with_spin_orbit_eV_per_atom": -2.199, "band_gap_with_spin_orbit_eV": 0.0, "dimensions_of_bonding": 3, "is_polar": false, "nearest_neighbours_Å": {"Mg–Cl": 2.44, "Pu–Cl": 2.78, "K–Cl": 3.34}, "neighbours": {"K1": "12 Cl at 3.46 to 3.73 Å [KCl₁₂ cuboctahedron]", "K2": "9 Cl at 3.34 to 3.66 Å [1 more Cl at 4.10 Å]", "Mg": "6 Cl (3 at 2.44, 1 at 2.50 and 2 at 2.53 Å) [MgCl₆ octahedron]", "Pu": "6 Cl (4 at 2.78 and 2 at 2.80 Å) [PuCl₆ octahedron, angles 83 to 97°]", "Cl1 and Cl2": "2 Mg at 2.50 to 2.53 Å (180° apart) and 4 K at 3.34 to 3.58 Å", "Cl3 and Cl4": "1 Mg at 2.44 Å, 1 Pu at 2.78 to 2.80 Å and 3 K at 3.46 to 3.73 Å"}, "lowest_mixture_of_other_formulas": [{"formula": "KMgCl3", "space_group": "Pnma", "share_of_atoms": 0.444, "formation_energy_eV_per_atom": -2.292, "structure_is_from": "Alexandria"}, {"formula": "K4MgCl6", "space_group": "R-3c", "share_of_atoms": 0.306, "formation_energy_eV_per_atom": -2.296, "structure_is_from": "Alexandria"}, {"formula": "Pu2Cl5", "space_group": "C2/c", "share_of_atoms": 0.233, "formation_energy_eV_per_atom": -2.505, "structure_is_from": "OQMD"}, {"formula": "Mg", "share_of_atoms": 0.017}], "energy_above_that_mixture_meV_per_atom": 80}, "structure": {"cell": {"a": 12.375, "b": 7.156, "c": 9.256, "beta": 90.1}, "sites": [["K", "2a", 0, 0, 0], ["K", "4i", 0.333, 0, 0.7163], ["Mg", "4i", 0.3353, 0, 0.1559], ["Pu", "2c", 0, 0, 0.5], ["Cl", "2b", 0, 0.5, 0], ["Cl", "4e", 0.25, 0.25, 0], ["Cl", "4i", 0.1823, 0, 0.3215], ["Cl", "8j", 0.0771, 0.2563, 0.7006]], "relaxed_in": "r²SCAN+rVV10", "before_relaxation": {"source": "a calculated one from the Alexandria database", "space_group": "P-3m1", "cell": {"a": 7.29, "c": 9.313}, "sites": [["K", "1a", 0, 0, 0], ["K", "2d", "1/3", "2/3", 0.2847], ["Mg", "2d", "1/3", "2/3", 0.8419], ["Pu", "1b", 0, 0, 0.5], ["Cl", "3e", 0.5, 0, 0], ["Cl", "6i", 0.1722, 0.8278, 0.6895]]}}, "notes_on_the_results": {"notes": ["The crystal's relaxation began in space group P-3m1 with 15 atoms in the primitive cell, and didn't keep that symmetry.", "Through its 6 Cl, Mg shares corners with 3 Mg (Mg–Cl–Mg 180°) and 3 Pu. Through its 6 Cl, Pu shares corners with 6 Mg. That count leaves out K.", "A partly filled 5f shell has several states in r²SCAN, and a calculation can end in one that is up to 0.1 eV per atom above the lowest, with another gap and another ranking of the magnetic orders. In our tests, r²SCAN's volumes for metals with moments on plutonium ran from 6% too small to 10% too large. An order of the 5f electrons can distort a crystal far more here than it really does: in our tests it strained a cubic one by 3.5%. In our tests, r²SCAN put plutonium's dihalides, Pu₂Cl₅ and Pu₂Br₅ 50 to 150 meV per atom below mixtures of the metal and the trihalide. That is doubtful, since a study of the phase diagram of Pu and PuCl₃ found no lower chloride (Los Alamos report LADC-5728).", "The magnetic order is undecided, since the lowest states are too close to rank with confidence. The spins lie 7.1 Å or more apart and hardly couple, so they would be paramagnetic at all but the lowest temperatures.", "The starting structure's symmetry leaves electrons in a partly filled degenerate level, so strains that split it were tried too, and led to this state.", "Spin–orbit coupling, which the search of orders leaves out, splits an f shell's levels by itself, so the real crystal may gain nothing by distorting.", "The band gap is direct, at Γ. Both edges of the gap belong to the majority spin. r²SCAN puts the filled 5f levels of plutonium too high and the empty ones too low, so the real gap may be much wider than r²SCAN's, as it was by 1.5 to 2 eV in our tests of three dioxides.", "With spin–orbit coupling it has no gap, as the valence and conduction bands, of both spins together, touch."]}, "run_times": {"relaxation_and_ground_state": ["The learned potential PET-OMat, first guess at the structure, which DFT may not use (15 atoms): 12 s on 4 vCPUs (AMD EPYC).", "r²SCAN+rVV10 single point (15 atoms, 36 k-points, spin-polarised): 83 s on 4 vCPUs (Intel Xeon).", "r²SCAN+rVV10 single point, 18 runs (spin-polarised): from 19 s (15 atoms, 4×4×4 k-mesh, light settings) to 2.1 min (30 atoms, 42 k-points) on 16 vCPUs (Intel Xeon), summing to 17 min.", "r²SCAN+rVV10 relaxation, 5 runs (spin-polarised): from 90 s (15 atoms, 288 k-points, 2 steps) to 20 min (30 atoms, 24 k-points, 21 steps) on 16 vCPUs (Intel Xeon), summing to 47 min.", "r²SCAN+rVV10 single point with band energies, 3 runs (15 atoms, spin-polarised): from 2.6 min (240 k-points, bands at 13 k-points) to 10 min (72 k-points, bands at 15 k-points) on 16 vCPUs (Intel Xeon), summing to 16 min.", "r²SCAN+rVV10+SOC single point with band energies (15 atoms, 72 k-points, bands at 15 k-points): 17 min on 16 vCPUs (Intel Xeon).", "Together these used 26 vCPU-hours."]}}